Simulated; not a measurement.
{"formula": "Cu2CdGeTeS3", "space_group": "Cm", "property": "self-trapping of a carrier as a small polaron", "of": {"carrier": "hole"}, "method": {"name": "r²SCAN supercell at one k-point, searched from several distortions in PBEsol, with the carrier's self-interaction avoided by taking its energy from an orbital of the distorted, neutral cell and its forces from a run with a twentieth of it", "program": "VASP 6.6.1, with our DFT code for the permittivities", "known_error": "In 34 cases in oxides and halides, of which only three were free holes, it agreed with measurement on whether a carrier traps itself."}, "notes": ["A starting distortion around a single atom was calculated for Cu, S and Te, and for no other element.", "Only a few of the crystal's bonds and sites were distorted, so a trap elsewhere isn't ruled out.", "The values leave out spin–orbit coupling.", "The remaining notes are on the crystal's structure and ground state.", "r²SCAN puts Cu's and Ag's filled d levels too high, so such a compound's gap is typically 0.6 to 1.1 eV too narrow, and can close."], "values": {"trapping_energy_eV": 0.0}, "structure": {"cell": {"a": 8.033, "b": 7.992, "c": 6.672, "beta": 125.58}, "sites": [["Cu", "4b", 0, 0.2234, 0], ["Cd", "2a", 0.4881, 0, 0.4547], ["Ge", "2a", 0.9656, 0, 0.4669], ["Te", "2a", 0.3575, 0, 0.7596], ["S", "2a", 0.8784, 0, 0.7346], ["S", "4b", 0.3474, 0.2754, 0.2073]], "relaxed_in": "r²SCAN", "starting_structure": "a calculated one from the Open Quantum Materials Database"}, "ground_state": {"method": "r²SCAN", "program": "our DFT code", "energy_above_hull_meV_per_atom": 41, "magnetic_order": "none"}, "notes_on_the_results": {"notes": ["The supercell has 48 atoms, and its images lie 10.4 Å apart. In that cell, at one mean-value k-point, away from Γ, VASP relaxed seven starting distortions with PBEsol, in which none bound the hole, and then the likeliest of them with r²SCAN. In r²SCAN, at that k-point, the undistorted cell's highest filled orbital is 60% on Cu, 22% on S and 14% on Te, counting only what lies within spheres about the atoms.", "No self-trapped hole was found. From the likeliest starting structure it spread too far to count as localised in both functionals, even when the forces that it exerts on the atoms were artificially increased. So the trapping energy is given as 0. A large polaron, wider than the cell, isn't ruled out."]}, "run_times": {"this_property": ["Our DFT code, r²SCAN single point (8 atoms, 60 k-points): 6 s on 4 vCPUs (AMD EPYC).", "Our DFT code, r²SCAN DFPT permittivity and Born charges with their ground state (8 atoms, 48 k-points): 69 s on 16 vCPUs (AMD EPYC).", "Our DFT code, r²SCAN DFPT Γ-point phonons with their ground state (8 atoms, 48 k-points): 9.9 min on 16 vCPUs (AMD EPYC)."]}}